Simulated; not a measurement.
{"formula": "RbTiP2O7", "space_group": "P2_1/c", "property": "refractive index and optical absorption", "method": {"name": "r²SCAN+U by independent particles, moved to HSE06's gap, without excitons, local fields, phonons or spin–orbit coupling", "program": "dft", "known_error": "We have no test on magnets, and in our tests on 54 other crystals with direct gaps over 1.2 eV, it missed the refractive index measured below the gap by 3% on average."}, "notes": ["In a magnet one shift for all transitions is crude, and those within an ion's own shell, which colour many such crystals, are missing.", "The onsets share the error of HSE06's gap. In our tests on seven magnetic oxides of Ti or V, HSE06's gap was 0.9 to 2.2 eV wider than the measured one.", "Coordinates of k are in the reciprocal axes of the conventional cell.", "The remaining notes are on the crystal's structure and ground state.", "r²SCAN+U can choose the wrong magnetic order, or give one to a crystal that really has none.", "A U can give moments to a compound with one d electron that really has none, as it does the metal SrVO₃, and VO₂, whose ions really pair."], "caution": "Some of these results are doubtful; see the notes after them.", "values": {"refractive_index_at_long_wavelengths": 1.64, "electronic_permittivity": 2.67, "refractive_index_at_589_nm": 1.65, "refractive_index_at_589_nm_by_polarisation": {"at 11° from a": 1.63, "along b": 1.65, "at 26° from c": 1.68}, "birefringence_at_long_wavelengths": 0.05, "birefringence_at_589_nm": 0.057, "abbe_number": 50, "onset_of_direct_absorption_at_1_per_μm_eV": 4.99, "onset_above_band_gap_eV": 1.88, "onset_of_direct_absorption_at_10_per_μm_eV": 6.08, "direct_absorption_at_589_nm_per_μm": 0, "efficiency_of_an_ideal_solar_cell_0.5_μm_thick_by_direct_absorption_percent": 0.8}, "structure": {"cell": {"a": 7.55, "b": 10.335, "c": 8.282, "beta": 105.6}, "sites": [["Rb", "4e", 0.1879, 0.1825, 0.0538], ["Ti", "4e", 0.2362, 0.6005, 0.2594], ["P", "4e", 0.1328, 0.5976, 0.8287], ["P", "4e", 0.438, 0.6361, 0.687], ["O", "4e", -0.002, 0.5016, 0.2735], ["O", "4e", 0.0832, 0.7333, 0.7603], ["O", "4e", 0.1494, 0.5893, 0.0141], ["O", "4e", 0.3234, 0.6069, 0.5094], ["O", "4e", 0.3335, 0.5624, 0.8075], ["O", "4e", 0.371, 0.0785, 0.7722], ["O", "4e", 0.4469, 0.7209, 0.2312]], "relaxed_in": "r²SCAN+U (U = 1.4 eV on Ti)", "starting_structure": "a calculated one from the Materials Project"}, "ground_state": {"method": "r²SCAN+U", "program": "dft", "energy_above_hull_meV_per_atom": 0, "magnetic_order": "ferromagnetic", "kind_of_order_is_decided_in_this_method": false}, "notes_on_the_results": {"notes": ["Every transition is moved up by 1.18 eV, which makes the least direct gap 3.11 eV, as in HSE06. That is also its band gap.", "The transition across r²SCAN+U's least direct gap, at the zone-boundary point k = (0.5, 0, 0), is forbidden or nearly so: its Kane energy 2|p|²/m is under 0.01 eV. No transition at that point up to 3.0 eV higher has a mean Kane energy of 1 eV.", "Direct absorption that is under 1 per μm, but can still matter in a thick piece, begins at the least direct gap of 3.11 eV.", "Some polarisation reaches 1 per μm at 3.33 eV, but from 3.54 to 4.74 eV none does, and only at 5.82 eV do they all. The first polarisation lies along b and the last at 12° from c, 90° apart. In between, the strongest absorption falls back to 0.00 per μm, at 3.78 eV.", "Up to 10 eV, the mean ε₂, smoothed by 0.1 eV, has peaks of 1.4 at 6.9 eV and 1.8 at 9.0 eV.", "Sunlight (AM1.5G) offers 1.3 mA/cm² above the band gap of 3.11 eV, of which a film 500 nm thick on a mirror, with no reflection at its front, absorbs 0.3. With only the radiative loss of a perfect absorber with that gap, a film's efficiency would be 0.8%.", "A weaker band lies below the main absorption, and the onset at 1 per μm may be either's.", "The remaining notes are on the crystal's structure and ground state.", "The magnetic order is undecided, since the lowest states are too close to rank with confidence.", "The gap depends on the order: in r²SCAN+U and on the same k-points, another state, with opposed spins and no net moment, has a gap that is 0.20 eV wider."]}, "run_times": {"this_property": ["HSE06 single point with band energies (44 atoms, 12 k-points, bands at 6 k-points, spin-polarised): 70 s on 32 vCPUs (AMD EPYC).", "r²SCAN+U single point with independent-particle optics (44 atoms, 72 k-points, 300 bands, k·p interpolation between the k-points, spin-polarised): 3.4 min on 16 vCPUs (AMD EPYC).", "r²SCAN+U single point with independent-particle optics (44 atoms, 72 k-points, 1 k-point for the optics, 83 empty bands, spin-polarised): 2.6 min on 16 vCPUs (AMD EPYC).", "Together these used 2.2 vCPU-hours."]}}